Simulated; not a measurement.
{"formula": "AsS", "space_group": "P2_12_12_1", "property": "band gap", "method": {"name": "HSE06, without phonons or spin–orbit coupling, but for the values that name the coupling", "program": "dft", "known_error": "In our tests on 150 semiconductors to which it gave 1 to 4 eV, HSE06 missed the measured gap by 0.3 eV on average, and was up to about 1 eV too narrow in ionic ones."}, "notes": ["HSE06's band edges were sought on its k-mesh, at points where the ground state's bands lie at or near their edges, and where its own levels pointed to a narrower gap. So a place that symmetry doesn't fix is usually taken from those bands, and is only rough.", "Coordinates of k are in the reciprocal axes of the conventional cell."], "caution": "The crystal's structure or ground state is in some doubt; see the notes after the results.", "values": {"band_gap_eV": 2.43, "gap_type": "indirect", "valence_top_at": "zone-boundary point k = (0.5, 0.5, 0)", "conduction_bottom_at": "near k = (0, 0.21, 0)", "least_direct_gap_eV": 2.48, "least_direct_gap_at": "Γ", "band_gap_with_spin_orbit_eV": 2.41}, "measured": ["Measured on As4S4 (α-realgar, P21/c): band gap 2.4 eV.", "Measured on As4S4 (realgar, P21/c): optical gap 2.4 eV (photoconductivity)."], "structure": {"cell": {"a": 5.505, "b": 8.375, "c": 9.6}, "sites": [["As", "4a", 0.152, 0.1911, 0.2017], ["As", "4a", 0.25, 0.7939, 0.2291], ["S", "4a", 0.2269, 0.0102, 0.3728], ["S", "4a", 0.2045, 0.6028, 0.3892]], "relaxed_in": "r²SCAN+rVV10", "starting_structure": "a calculated one from the Alexandria database"}, "ground_state": {"method": "r²SCAN+rVV10", "program": "dft", "energy_above_hull_meV_per_atom": 122, "band_gap_eV": 1.85, "magnetic_order": "none"}, "notes_on_the_results": {"notes": ["The gap with spin–orbit coupling is HSE06's, less the 0.02 eV that the coupling takes from the gap in r²SCAN on this structure.", "The remaining notes are on the crystal's structure and ground state.", "The crystal's relaxation moved far from the starting structure.", "The crystal lies 122 meV per atom above another structure of this formula, a measured one (COD 4102905) in space group P2_1/c, made of separate As₄S₄ molecules."]}, "run_times": {"this_property": ["HSE06 single point with band energies (16 atoms, 24 k-points, bands at 7 k-points): 37 s on 16 vCPUs (AMD EPYC).", "r²SCAN single point, 2 runs (16 atoms): 11 s (24 k-points) and 32 s (90 k-points) on 4 vCPUs (AMD EPYC).", "r²SCAN single point with band energies (16 atoms, 24 k-points, bands at 37 k-points): 11 s on 16 vCPUs (AMD EPYC).", "r²SCAN single point with band energies (16 atoms, 24 k-points, bands at 25 k-points): 18 s on 4 vCPUs (AMD EPYC).", "r²SCAN+SOC single point with band energies (16 atoms, 24 k-points, with a search for the band edges over many further k-points): 96 s on 16 vCPUs (AMD EPYC).", "Together these used 42 vCPU-minutes.", "Of these, the runs added for a study of the band edges with spin–orbit coupling (methods run: r²SCAN, r²SCAN+SOC) used 33 vCPU-minutes.", "A calculation may also rest on runs that weren't added for it."]}}